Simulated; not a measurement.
{"formula": "Nb2CrMn3", "space_group": "R-3m", "property": "orbital make-up of the electronic states", "method": {"name": "r²SCAN, with Löwdin's projections of the states", "program": "our DFT code", "known_error": "In our tests on 61 crystals, our DFT code and VASP agreed within 0.05 eV on a centre and 1 point on a share nine times in ten, but another choice of orbitals often changes a share by 10 to 60% of itself, and typically moves a centre by 0.1 eV, or by 0.3 for an early metal's d and 0.7 for a metal's p."}, "notes": ["Our DFT code projects the states on free atoms' orbitals, made orthogonal by Löwdin's method, and our own script averages over energy, so counts and shares are approximate.", "A shell's centre is the mean energy of the middle 80% of its filled states, over all its element's atoms, and its marks are the means around their 10% and 90% points. Its count includes its share of the bonds, so a formally empty shell has one too.", "Energies are from the Fermi level, and states are counted down to −12 eV, or −17 for Nb 4d and Cr 3d. A shell may have gaps between its marks, so its centre is a mean and needn't be a level. Weight in a distant band can pull a mark far out, and the centre too.", "Densities of states are of both spins, and are converged to about 5%, except beside narrow peaks and in dips. Those at the Fermi level are averaged over about 0.1 eV, so beside a steep edge they take in its tail.", "The rest of the states lies in shells that aren't named, such as most elements' outer s, or in no orbital, as between the atoms. Most metals' empty p shells aren't projected on, so their neighbours' counts and shares take in part of that weight.", "The remaining notes are on the crystal's structure and ground state.", "r²SCAN puts the magnetic metals Cr, Fe and Co too low in energy beside many of their compounds, so one that has been made can seem unstable, most of all where that element is among its competing phases.", "r²SCAN can give a metal moments that are too large, or that the real one lacks, and can choose the wrong order."], "structure": {"cell": {"a": 5.013, "c": 11.71}, "sites": [["Nb", "6c", 0, 0, 0.3747], ["Cr", "3a", 0, 0, 0], ["Mn", "9d", 0.5, 0, 0.5]], "relaxed_in": "r²SCAN", "starting_structure": "a calculated one from the Alexandria database"}, "values": {"filled_shells": {"Nb 4d": {"electrons_per_atom": 4.3, "centre_eV": -2.21, "lower_mark_eV": -4.2, "upper_mark_eV": -0.5}, "Cr 3d": {"electrons_per_atom": 5.1, "centre_eV": -2.43, "lower_mark_eV": -4.0, "upper_mark_eV": -0.9}, "Mn 3d": {"electrons_per_atom": 5.8, "centre_eV": -2.38, "lower_mark_eV": -4.0, "upper_mark_eV": -0.8}}, "states_at_the_fermi_level_per_eV_per_atom": 0.84, "mean_states_per_eV_per_atom_in_ranges_from_the_fermi_level": {"−1.5 to 0 eV": 1.08, "−0.3 to 0 eV": 0.86, "0 to 0.3 eV": 0.77, "0 to 1.5 eV": 1.12}, "shares_at_the_fermi_level_percent": {"Nb 4d": 45, "Mn 3d": 33, "Cr 3d": 12, "the rest": 11}, "states_at_the_fermi_level_per_eV_per_atom_of_its_element": {"Nb 4d": 1.13, "Cr 3d": 0.6, "Mn 3d": 0.55}}, "ground_state": {"method": "r²SCAN", "program": "our DFT code", "energy_above_hull_meV_per_atom": 48, "magnetic_order": "ferrimagnetic"}, "notes_on_the_results": {"notes": ["Within 1.5 eV of the Fermi level the density of states, per eV and atom and averaged over about 0.1 eV, is highest (1.95) at the lower end of that range. Within 1.5 eV of the Fermi level it is lowest (0.75) at +0.15 eV."]}, "run_times": {"this_property": ["Our DFT code, r²SCAN single point with density of states (6 atoms, 9×9×9 k-mesh, 16×16×16 k-mesh for the density of states, spin-polarised): 21 s on 16 vCPUs (AMD EPYC)."]}}